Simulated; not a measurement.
{"formula": "Sc8Ru2In", "space_group": "Imm2", "property": "Mössbauer parameters", "of": {"nucleus": "99Ru"}, "method": {"name": "r²SCAN", "program": "dft", "known_error": "In our tests its isomer shifts missed 11 measured ones by 0.06 mm/s on average, of a range of 1.9."}, "notes": ["The parameters are for atoms at rest. Velocities are for the γ ray of 89.4 keV. The coupling is eQVzz, for the excited level's tabulated quadrupole moment Q of +231 mb (Stone, IAEA, INDC(NDS)-0833, 2021).", "The isomer shift is against Ru metal, from the density at the nucleus by a straight line that is fitted to the measured shifts of 11 sites. Four of those are complex ions, which we calculated in salts of our own choice. We haven't compared this nucleus's calculated couplings with measured ones.", "Spin–orbit coupling is left out, which can move the gradients at and beside In. In our tests it moved some heavy elements' by next to nothing, and Bi's in Bi₂Se₃ by over half.", "Where the asymmetry is near 1, the signs and Vzz's axis say little."], "structure": {"cell": {"a": 4.934, "b": 14.73, "c": 6.462}, "sites": [["Sc", "2a", 0, 0, 0], ["Sc", "2b", 0, 0.5, 0.239], ["Sc", "4d", 0, 0.172, 0.651], ["Sc", "4d", 0, 0.2088, 0.1146], ["Sc", "4d", 0, 0.3867, 0.7888], ["Ru", "4d", 0, 0.3297, 0.4158], ["In", "2a", 0, 0, 0.4406]], "relaxed_in": "r²SCAN", "starting_structure": "a calculated one from the Alexandria database"}, "values": {"sites": {"Ru": {"isomer_shift_mm_per_s": 0.14, "quadrupole_coupling_mm_per_s": 0.62, "Vzz_1e21_V_per_m2": 8.06, "asymmetry": 0.89, "Vzz_axis": "towards a neighbouring Sc"}}}, "ground_state": {"method": "r²SCAN", "program": "dft", "energy_above_hull_meV_per_atom": 49, "magnetic_order": "none"}, "notes_on_the_results": {"notes": ["By Löwdin's projections, Ru's d orbitals hold 7.57 electrons, and dxy + dx²−y² − (dxz + dyz)/2 − dz² is −0.02, with z along the axis of Vzz. These counts move charge from anions to cations, so they compare only between sites with like neighbours, and to about 0.03 electron. A positive imbalance makes Vzz more positive, but uneven p orbitals, which aren't counted, often outweigh it."]}, "run_times": {"this_property": ["r²SCAN single point with electric field gradients, 2 runs (11 atoms): 15 s (432 k-points) and 27 s (960 k-points) on 16 vCPUs (AMD EPYC).", "r²SCAN single point (11 atoms, 432 k-points): 18 s on 16 vCPUs (AMD EPYC).", "Together these used 16 vCPU-minutes."]}}